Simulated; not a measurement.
{"formula": "Cr3NiIr4", "space_group": "I4/mmm", "property": "Mössbauer parameters", "of": {"nucleus": "193Ir"}, "method": {"name": "r²SCAN", "program": "dft", "known_error": "These runs use the DFT code's usual PAW data, as the ground state did."}, "notes": ["The hyperfine field rests on the calculated magnetic order, leaves out its orbital and dipolar parts, which can be as large, and isn't given as a value. It has hardly been tested at this nucleus, and may be several times off.", "Spin–orbit coupling is left out, which can move the gradients at and beside Ir. In our tests it moved some heavy elements' by next to nothing, and Bi's in Bi₂Se₃ by over half.", "The gradients are those of the magnetic state, whose order, uneven filling of the orbitals or slight distortion can give a site a gradient or an asymmetry that the structure's symmetry forbids.", "The remaining notes are on the crystal's structure and ground state.", "r²SCAN puts the magnetic metals Cr, Fe and Co too low in energy beside many of their compounds, so one that has been made can seem unstable, most of all where that element is among its competing phases.", "r²SCAN can give a metal moments that are too large, or that the real one lacks, and can choose the wrong order.", "r²SCAN's large moments on Cr made several metals' volumes over 5% too large in our tests."], "values": {"sites": {"Ir": {"isomer_shift_mm_per_s": 1.06, "quadrupole_splitting_mm_per_s": 1.41, "Vzz_1e21_V_per_m2": 9.11, "asymmetry": 0.03, "Vzz_axis": "along c", "contact_hyperfine_field_T": null}}}, "structure": {"cell": {"a": 3.8, "c": 14.676}, "sites": [["Cr", "2a", 0, 0, 0], ["Cr", "4e", 0, 0, 0.2507], ["Ni", "2b", 0, 0, 0.5], ["Ir", "8g", 0, 0.5, 0.1227]], "relaxed_in": "r²SCAN", "starting_structure": "a calculated one from the Alexandria database"}, "ground_state": {"method": "r²SCAN", "program": "dft", "energy_above_hull_meV_per_atom": 26, "magnetic_order": "antiferromagnetic"}, "notes_on_the_results": {"notes": ["The parameters are for atoms at rest. Velocities are for the γ ray of 73 keV. The splitting has the sign of eQVzz, for the ground level's tabulated quadrupole moment Q of +751 mb (Stone, IAEA, INDC(NDS)-0833, 2021).", "At Ir the calculation gives a contact hyperfine field of size 29.1 T.", "By Löwdin's projections in the DFT code, Ir's d orbitals hold 7.95 electrons, and dxy + dx²−y² − (dxz + dyz)/2 − dz² is −0.09, with z along the axis of Vzz. These counts move charge from anions to cations, so they compare only between sites with like neighbours, and to about 0.03 electron. A positive imbalance makes Vzz more positive, but uneven p orbitals, which aren't counted, often outweigh it.", "The isomer shift is against Ir metal, from the density at the nucleus by a straight line that is fitted to the measured shifts of 7 sites. So few sites make the known error itself unsure, and five of them are complex ions, which we calculated in salts of our own choice."]}, "run_times": {"this_property": ["r²SCAN single point with electric field gradients (16 atoms, 864 k-points, spin-polarised): 56 s on 16 vCPUs (Intel Xeon).", "r²SCAN single point with electric field gradients on a coarser k-mesh as a check (16 atoms, 400 k-points, spin-polarised): 3.2 min on 4 vCPUs (Intel Xeon).", "r²SCAN single point (16 atoms, 400 k-points, spin-polarised): 40 s on 16 vCPUs (AMD EPYC).", "Together these used 38 vCPU-minutes."]}}